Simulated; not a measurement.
{"formula": "Na2PuO3", "space_group": "C2/c", "property": "magnetic ground state among collinear orders", "method": {"name": "r²SCAN", "program": "dft", "known_error": "On compounds of Ce, Yb and the actinides in our tests, it told rightly whether a magnet has a net moment or is an antiferromagnet in 29 of 41, and gave moments to 30 of 43 that have no magnetic order."}, "notes": ["The moments are spins alone, and a site's is that within a sphere whose radius is about 0.4 of its atom's shortest bond.", "A label such as Pu1 counts that element's sites, in the structure's order.", "The values with spin–orbit coupling rest on a further run, with no atom moved and the spins started along c. All the others leave it out. A small change in an actinide's spin doesn't show that the coupling matters little.", "A partly filled 5f shell has several states in r²SCAN, and a calculation can end in one that is up to 0.1 eV per atom above the lowest, with another gap and another ranking of the magnetic orders.", "The moments on plutonium are the spins alone, without the orbital moment, which opposes the spin and is usually as large or larger. The real moments on plutonium, and their order, may be quite different, or they may vanish.", "r²SCAN puts the filled 5f levels of plutonium too high and the empty ones too low, so the real gap may be much wider than r²SCAN's, as it was by 1.5 to 2 eV in our tests of three dioxides."], "caution": "Some of these results are doubtful; see the notes after them.", "values": {"magnetic_order": "ferromagnetic", "kind_of_order_is_decided_in_this_method": false, "net_moment_μB_per_formula_unit": 4.0, "magnetisation_T": 0.56, "site_moments_μB": {"Pu1": 3.59, "Pu2": 3.59, "O1": -0.04, "O2": -0.04, "O3": -0.05}, "with_spin_orbit": {"sizes_of_spin_moments_μB": {"Pu": 3.42}, "net_spin_moment_μB_per_formula_unit": 3.86}, "without_it_on_the_same_k_points": {"sizes_of_spin_moments_μB": {"Pu": 3.59}, "net_spin_moment_μB_per_formula_unit": 4.0}}, "structure": {"cell": {"a": 5.93, "b": 10.339, "c": 11.127, "beta": 100.48}, "sites": [["Na", "4c", 0.25, 0.25, 0], ["Na", "4e", 0, 0.5849, 0.25], ["Na", "8f", 0.2362, 0.4216, 0.4997], ["Pu", "4e", 0, 0.2506, 0.25], ["Pu", "4e", 0, 0.9182, 0.25], ["O", "8f", 0.0996, 0.0841, 0.1417], ["O", "8f", 0.1427, 0.4029, 0.1388], ["O", "8f", 0.1451, 0.2332, 0.6416]], "relaxed_in": "r²SCAN", "starting_structure": "a guess, made by putting other elements into another crystal's structure, and relaxing or resizing it with learned potentials"}, "ground_state": {"method": "r²SCAN", "program": "dft", "energy_above_hull_meV_per_atom": 0}, "notes_on_the_results": {"notes": ["By their coarse meshes of k-points, the list's energies can be several meV off.", "The magnetic order is undecided, since the lowest states are too close to rank with confidence. One of them has opposed spins and no net moment, and the values are for another.", "This is the lowest state found from 22 collinear starts. The list's distances and energies, per Pu, are from rougher runs with fewer k-points, on the structure to which parallel spins first relaxed. With the two compared states relaxed and with the full k-points, the best other state lies 0.1 meV per Pu higher. The list leaves out further states, from +0.3 up.", "Parallel spins gain 12.9 meV per Pu by a distortion that changes the crystal's symmetry, to which an opposed order led, and the comparison allows for that. Much of that gain may come from another filling of the f orbitals, and not from the atoms' moves.", "A distortion to a lower symmetry strains the crystal by up to 0.4%, which is averaged out in the structure that is given."]}}